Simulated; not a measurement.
{"formula": "C12H16O3", "space_group": "P2_1", "property": "electric field gradients and quadrupole couplings", "method": {"name": "r²SCAN+rVV10", "program": "dft", "known_error": "In our tests on 74 crystals, 83 quadrupole couplings of various elements lay typically 10% from the measured ones, and within 25% four times in five, though small ones can be far off."}, "notes": ["The gradients are for atoms at rest. Vzz is the tensor's principal value of largest size. A coupling is the size of eQVzz/h, for the isotope's tabulated quadrupole moment Q (Stone, IAEA, INDC(NDS)-0833, 2021). A site's number counts its element's sites in the structure's order.", "Our tests had no ²H. Where water or a CH₃, NH₃ or NH₄ group turns, a measured coupling is an average, and can be far smaller.", "The remaining notes are on the crystal's structure and ground state.", "In a crystal of molecules, the gap in r²SCAN+rVV10 was typically 35 to 45% narrower than by G₀W₀ in our tests."], "caution": "Some of these results are doubtful; see the notes after them.", "structure": {"cell": {"a": 9.943, "b": 4.896, "c": 10.713, "beta": 102.62}, "sites": [["C", "2a", 0.0487, 0, 0.1971], ["C", "2a", 0.1086, 0.8553, 0.1117], ["C", "2a", 0.1178, 0.2208, 0.2637], ["C", "2a", 0.2057, 0.7299, 0.5133], ["C", "2a", 0.2387, 0.9264, 0.093], ["C", "2a", 0.2482, 0.2902, 0.2467], ["C", "2a", 0.2516, 0.9219, 0.8639], ["C", "2a", 0.2666, 0.9111, 0.6267], ["C", "2a", 0.277, 0.7596, 0.7521], ["C", "2a", 0.2966, 0.7783, 0.9926], ["C", "2a", 0.309, 0.1428, 0.1628], ["C", "2a", 0.4129, 0.9991, 0.6201], ["H", "2a", 0.0135, 0.8462, 0.4948], ["H", "2a", 0.0517, 0.4403, 0.7879], ["H", "2a", 0.0541, 0.6846, 0.0588], ["H", "2a", 0.0709, 0.3377, 0.3288], ["H", "2a", 0.1403, 0.9629, 0.8438], ["H", "2a", 0.2032, 0.0941, 0.6266], ["H", "2a", 0.2194, 0.8271, 0.4248], ["H", "2a", 0.2596, 0.5339, 0.5238], ["H", "2a", 0.2566, 0.5694, 0.984], ["H", "2a", 0.3019, 0.4631, 0.2977], ["H", "2a", 0.3001, 0.123, 0.8649], ["H", "2a", 0.4113, 0.1977, 0.151], ["H", "2a", 0.4098, 0.1197, 0.5337], ["H", "2a", 0.4606, 0.1228, 0.7028], ["H", "2a", 0.4762, 0.8182, 0.6166], ["H", "2a", 0.4854, 0.9286, 0.0163], ["O", "2a", 0.0636, 0.672, 0.5057], ["O", "2a", 0.307, 0.5184, 0.761], ["O", "2a", 0.4431, 0.7512, 0.0263]], "relaxed_in": "r²SCAN+rVV10", "starting_structure": "a measured one from the Crystallography Open Database"}, "values": {"sites": {"C1": {"Vzz_1e21_V_per_m2": 2.94, "asymmetry": 0.16}, "C2": {"Vzz_1e21_V_per_m2": 2.77, "asymmetry": 0.13}, "C3": {"Vzz_1e21_V_per_m2": 2.93, "asymmetry": 0.09}, "C4": {"Vzz_1e21_V_per_m2": 3.88, "asymmetry": 0.3}, "C5": {"Vzz_1e21_V_per_m2": 2.86, "asymmetry": 0.3}, "C6": {"Vzz_1e21_V_per_m2": 3.05, "asymmetry": 0.13}, "C7": {"Vzz_1e21_V_per_m2": -0.63, "asymmetry": 0.83}, "C8": {"Vzz_1e21_V_per_m2": -0.55, "asymmetry": 0.3}, "C9": {"Vzz_1e21_V_per_m2": 5.62, "asymmetry": 0.15}, "C10": {"Vzz_1e21_V_per_m2": 3.56, "asymmetry": 0.31}, "C11": {"Vzz_1e21_V_per_m2": 2.84, "asymmetry": 0.08}, "C12": {"Vzz_1e21_V_per_m2": 1.15, "asymmetry": 0.23}, "H1": {"Vzz_1e21_V_per_m2": 3.31, "asymmetry": 0.19, "isotope": "2H", "quadrupole_coupling_size_MHz": 0.229, "highest_NQR_line_MHz": 0.182}, "H2": {"Vzz_1e21_V_per_m2": 2.84, "asymmetry": 0.06, "isotope": "2H", "quadrupole_coupling_size_MHz": 0.197, "highest_NQR_line_MHz": 0.15}, "H3": {"Vzz_1e21_V_per_m2": 2.83, "asymmetry": 0.08, "isotope": "2H", "quadrupole_coupling_size_MHz": 0.195, "highest_NQR_line_MHz": 0.15}, "H4": {"Vzz_1e21_V_per_m2": 2.85, "asymmetry": 0.06, "isotope": "2H", "quadrupole_coupling_size_MHz": 0.197, "highest_NQR_line_MHz": 0.151}, "H5": {"Vzz_1e21_V_per_m2": 2.67, "asymmetry": 0.05, "isotope": "2H", "quadrupole_coupling_size_MHz": 0.185, "highest_NQR_line_MHz": 0.141}, "H6": {"Vzz_1e21_V_per_m2": 2.66, "asymmetry": 0.03, "isotope": "2H", "quadrupole_coupling_size_MHz": 0.184, "highest_NQR_line_MHz": 0.14}, "H7": {"Vzz_1e21_V_per_m2": 2.62, "asymmetry": 0.07, "isotope": "2H", "quadrupole_coupling_size_MHz": 0.181, "highest_NQR_line_MHz": 0.139}, "H8": {"Vzz_1e21_V_per_m2": 2.69, "asymmetry": 0.09, "isotope": "2H", "quadrupole_coupling_size_MHz": 0.186, "highest_NQR_line_MHz": 0.144}, "H9": {"Vzz_1e21_V_per_m2": 2.63, "asymmetry": 0.08, "isotope": "2H", "quadrupole_coupling_size_MHz": 0.182, "highest_NQR_line_MHz": 0.14}, "H10": {"Vzz_1e21_V_per_m2": 2.9, "asymmetry": 0.06, "isotope": "2H", "quadrupole_coupling_size_MHz": 0.201, "highest_NQR_line_MHz": 0.153}, "H11": {"Vzz_1e21_V_per_m2": 2.59, "asymmetry": 0.06, "isotope": "2H", "quadrupole_coupling_size_MHz": 0.179, "highest_NQR_line_MHz": 0.137}, "H12": {"Vzz_1e21_V_per_m2": 2.84, "asymmetry": 0.07, "isotope": "2H", "quadrupole_coupling_size_MHz": 0.197, "highest_NQR_line_MHz": 0.151}, "H13": {"Vzz_1e21_V_per_m2": 2.81, "asymmetry": 0.03, "isotope": "2H", "quadrupole_coupling_size_MHz": 0.194, "highest_NQR_line_MHz": 0.147}, "H14": {"Vzz_1e21_V_per_m2": 2.73, "asymmetry": 0.04, "isotope": "2H", "quadrupole_coupling_size_MHz": 0.189, "highest_NQR_line_MHz": 0.143}, "H15": {"Vzz_1e21_V_per_m2": 2.78, "asymmetry": 0.03, "isotope": "2H", "quadrupole_coupling_size_MHz": 0.192, "highest_NQR_line_MHz": 0.146}, "H16": {"Vzz_1e21_V_per_m2": 3.35, "asymmetry": 0.18, "isotope": "2H", "quadrupole_coupling_size_MHz": 0.232, "highest_NQR_line_MHz": 0.184}, "O1": {"Vzz_1e21_V_per_m2": -16.7, "asymmetry": 0.86, "Vzz_axis": "at 90° to the line to its nearest atom, an H", "isotope": "17O", "quadrupole_coupling_size_MHz": 10.3, "highest_NQR_line_MHz": 2.8}, "O2": {"Vzz_1e21_V_per_m2": -17.6, "asymmetry": 0.34, "Vzz_axis": "along c", "isotope": "17O", "quadrupole_coupling_size_MHz": 10.9, "highest_NQR_line_MHz": 3.2}, "O3": {"Vzz_1e21_V_per_m2": -16.6, "asymmetry": 0.91, "Vzz_axis": "at 87° to the line to its nearest atom, an H", "isotope": "17O", "quadrupole_coupling_size_MHz": 10.3, "highest_NQR_line_MHz": 2.77}}}, "ground_state": {"method": "r²SCAN+rVV10", "program": "dft", "energy_above_hull_meV_per_atom": 151, "magnetic_order": "none"}, "notes_on_the_results": {"notes": ["By Löwdin's projections, O1's p orbital along the axis of Vzz holds 1.93 electrons, and the two across it 1.50 each on average; O2's p orbital along the axis of Vzz holds 1.85 electrons, and the two across it 1.44 each on average; O3's p orbital along the axis of Vzz holds 1.92 electrons, and the two across it 1.50 each on average. These counts move charge from anions to cations, so they compare only between sites with like neighbours, and to about 0.03 electron. In our tests such counts followed large changes of a gradient, but not always those of about 10%.", "Where the asymmetry is near 1, Vzz's sign and axis say little.", "The remaining notes are on the crystal's structure and ground state.", "Its volume ends 6% smaller than in the measured structure from which it began. The calculation leaves out thermal and zero-point expansion."]}, "run_times": {"this_property": ["r²SCAN+rVV10 single point with electric field gradients (62 atoms, 80 k-points): 31 s on 16 vCPUs (Intel Xeon).", "r²SCAN+rVV10 single point (62 atoms, 80 k-points): 45 s on 16 vCPUs (Intel Xeon).", "Together these used 20 vCPU-minutes."]}}